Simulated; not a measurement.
{"formula": "RbKBi2S4", "space_group": "C2", "property": "refractive index and optical absorption", "method": {"name": "r²SCAN with spin–orbit coupling, by independent particles, with the shift that would give HSE06's gap without the coupling, and without excitons, local fields or phonons", "program": "dft", "known_error": "In our tests it missed 15 measured gaps of compounds of Tl, Pb or Bi by 0.4 eV on average, mostly too low, and eight refractive indices were 4% too high."}, "notes": ["Each transition is smeared by 0.1 eV, which limits how well an onset is placed.", "The remaining notes are on the crystal's structure and ground state.", "Without spin–orbit coupling, the gap in r²SCAN+rVV10 of a compound of Pb, Bi or Po can be far wider than the real one, as it is in PbTe and Bi₂Te₃.", "With spin–orbit coupling a gap in r²SCAN+rVV10 is usually too narrow, so it needn't be nearer the real one than the gap without."], "caution": "Some of these results are doubtful; see the notes after them.", "values": {"refractive_index_at_long_wavelengths": 2.47, "electronic_permittivity": 6.12, "refractive_index_at_589_nm": 2.87, "refractive_index_at_589_nm_by_polarisation": {"along b": 2.48, "nearly perpendicular to the bc plane": 2.79, "at 7° from c": 3.28}, "birefringence_at_long_wavelengths": 0.482, "birefringence_at_589_nm": 0.801, "abbe_number": null, "onset_of_direct_absorption_at_1_per_μm_eV": 2.17, "onset_above_band_gap_eV": 0.28, "onset_of_direct_absorption_at_10_per_μm_eV": 2.57, "direct_absorption_at_589_nm_per_μm": 0.53, "efficiency_of_an_ideal_solar_cell_0.5_μm_thick_by_direct_absorption_percent": 17.8}, "structure": {"cell": {"a": 8.884, "b": 9.09, "c": 7.149, "beta": 121.88}, "sites": [["Rb", "2a", 0, 0, 0], ["K", "2b", 0, 0.7385, 0.5], ["Bi", "2a", 0, 0.459, 0], ["Bi", "2b", 0, 0.2819, 0.5], ["S", "4c", 0.2073, 0.4609, 0.4675], ["S", "4c", 0.2078, 0.2794, 0.9703]], "relaxed_in": "r²SCAN+rVV10", "starting_structure": "a calculated one from the Open Quantum Materials Database"}, "ground_state": {"method": "r²SCAN+rVV10", "program": "dft", "energy_above_hull_meV_per_atom": 61, "magnetic_order": "none"}, "notes_on_the_results": {"notes": ["Every transition is moved up by 0.42 eV, which without the coupling would make the least direct gap 2.40 eV, as in HSE06. The coupling narrows r²SCAN's least direct gap by 0.49 eV, to 1.49 eV, which the shift makes 1.91 eV. It narrows r²SCAN's band gap by 0.36 eV, and the same change turns the 2.25 eV in HSE06 into 1.89 eV.", "Some polarisation reaches 1 per μm at 2.10 eV, and at 2.24 eV all of them do, a spread of 0.13 eV. The first polarisation lies at 28° from c and the last along b, 90° apart.", "Up to 9 eV, the mean ε₂, smoothed by 0.1 eV, has peaks of 6.3 at 3.4 eV, 7.6 at 4.7 eV and 4.1 at 8.3 eV.", "Light of 589 nm lies above the direct gap, so the index there is the real part of a complex one, which we haven't tested and which can change fast with the wavelength. The mean index rises by 0.3785 from 656 to 486 nm, for an Abbe number of 5.0, which doesn't count, since the crystal absorbs at or near those wavelengths.", "Sunlight (AM1.5G) offers 17.2 mA/cm² above the band gap of 1.89 eV, of which a film 500 nm thick on a mirror, with no reflection at its front, absorbs 12.3. With only the radiative loss of a perfect absorber with that gap, a film's efficiency would be 17.8%.", "Without the coupling, by the same functional and shift, absorption would reach 1 per μm at 2.43 eV, which is 0.18 eV above its band gap of 2.25 eV; the spread between polarisations would be 0.37 eV; the index at 589 nm would be 2.67; a film's efficiency would be 12.5%."]}, "run_times": {"this_property": ["r²SCAN single point, 2 runs (8 atoms): 7 s (36 k-points) and 18 s (168 k-points) on 4 vCPUs (Intel Xeon).", "r²SCAN single point with band energies, 4 runs (8 atoms, 36 k-points): from 10 s (bands at 10 k-points) to 32 s (bands at 49 k-points) on 4 vCPUs (Intel Xeon), summing to 1.7 min.", "HSE06 single point with band energies (8 atoms, 36 k-points, bands at 6 k-points): 23 s on 16 vCPUs (Intel Xeon).", "r²SCAN+SOC single point with band energies (8 atoms, 36 k-points, with a search for the band edges over many further k-points): 17 s on 16 vCPUs (Intel Xeon).", "r²SCAN+SOC single point with independent-particle optics (8 atoms, 60 k-points, 1,620-point k-mesh for the optics, 160 bands): 6.5 min on 16 vCPUs (Intel Xeon).", "r²SCAN single point with independent-particle optics (8 atoms, 60 k-points, 1,620-point k-mesh for the optics, 80 bands): 1.7 min on 16 vCPUs (Intel Xeon).", "r²SCAN single point with independent-particle optics (8 atoms, 75 k-points, 80 bands, k·p interpolation between the k-points): 61 s on 4 vCPUs (Intel Xeon).", "Together these used 2.6 vCPU-hours."]}}